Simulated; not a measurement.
{"material": "amorphous Zn₅₀Ge₂₈W₁₇Al₅ oxide", "nominal_atomic_percent": {"Al": 1.89, "Ge": 10.59, "O": 62.19, "W": 6.43, "Zn": 18.9}, "how_its_cells_were_made": "The learned potential PET-MAD-S 1.6 cooled 6 melts of about 100 atoms (starting temperature 3000 to 3500 K) at 67 to 77 K/ps, with its pressure corrected to DFT's, to 45% of their starting temperature, and then to 300 K in a few ps. VASP, in r²SCAN+rVV10 without spin, then relaxed each glass's atoms and volume at 0 K. Springs kept the hot anions from pairing. So fast a quench leaves more disorder than a real glass has, and the composition may really crystallise or unmix.", "cell": "Number 4 of 6. One cell's values scatter about the glass's.", "atoms_in_the_cell": {"Al": 2, "Ge": 10, "O": 63, "W": 7, "Zn": 19}, "structure": {"method": "A learned potential's quench, last relaxed in r²SCAN+rVV10 by our DFT code.", "cubic_cell_side_angstrom": 10.948, "positions_angstrom": {"Al": [[0.14, 0.16, 7.71], [7.8, 9.82, 3.82]], "Ge": [[2.5, 8.63, 3.92], [6.02, 5.81, 8.29], [4.6, 6.2, 0.09], [10.78, 2.97, 9.27], [6.16, 3.33, 0.27], [5.08, 3.0, 8.19], [10.42, 7.24, 10.74], [9.62, 6.62, 5.36], [1.39, 2.85, 4.35], [4.9, 9.34, 5.1]], "O": [[1.45, 2.97, 6.1], [9.34, 5.92, 10.39], [4.48, 10.52, 9.39], [1.79, 4.89, 1.73], [5.01, 4.49, 0.98], [6.58, 9.07, 4.97], [9.6, 9.89, 3.76], [6.23, 3.66, 9.49], [1.71, 9.94, 10.31], [1.62, 9.61, 2.61], [8.28, 5.66, 4.87], [0.08, 7.42, 1.42], [3.76, 2.35, 9.11], [7.72, 8.15, 2.8], [7.42, 5.33, 2.21], [8.37, 0.37, 0.14], [2.08, 1.23, 3.53], [10.74, 2.25, 3.96], [2.19, 7.07, 3.18], [6.02, 3.78, 4.52], [2.84, 8.64, 8.05], [0.94, 4.68, 4.29], [4.19, 2.46, 6.44], [6.37, 1.9, 7.66], [4.03, 9.68, 3.59], [7.94, 0.33, 5.02], [7.56, 5.31, 7.66], [3.7, 7.81, 10.61], [9.43, 8.69, 10.36], [0.71, 7.07, 9.54], [8.83, 8.07, 5.92], [3.15, 3.47, 3.91], [6.95, 10.68, 2.54], [5.62, 7.21, 7.26], [9.44, 3.7, 8.51], [10.45, 6.04, 6.84], [1.27, 3.73, 8.66], [6.6, 9.12, 0.1], [8.69, 2.91, 5.98], [5.97, 6.38, 9.94], [8.32, 2.33, 3.37], [10.33, 0.68, 6.17], [5.57, 1.74, 0.73], [4.99, 1.25, 3.87], [4.55, 10.42, 6.42], [10.82, 9.39, 7.51], [10.76, 7.09, 4.11], [3.76, 7.98, 5.26], [7.8, 3.13, 0.8], [0.28, 0.42, 1.39], [4.8, 4.68, 7.65], [2.09, 6.2, 7.28], [5.15, 7.07, 1.57], [10.56, 1.2, 9.06], [10.59, 3.06, 0.05], [1.85, 0.46, 7.69], [7.41, 10.15, 8.58], [5.83, 6.54, 4.27], [3.26, 5.25, 10.39], [3.58, 10.67, 1.13], [2.48, 1.98, 0.92], [10.13, 5.09, 2.29], [1.48, 9.26, 5.23]], "W": [[3.19, 9.27, 9.7], [4.62, 2.74, 4.7], [9.2, 1.6, 4.93], [6.56, 6.79, 2.7], [0.74, 5.81, 2.8], [1.97, 0.45, 1.9], [7.94, 9.78, 10.23]], "Zn": [[1.93, 5.56, 9.13], [5.11, 10.8, 2.27], [4.05, 1.14, 10.63], [5.82, 0.01, 7.77], [3.04, 3.79, 0.75], [0.79, 7.75, 7.64], [10.69, 8.86, 2.67], [7.81, 3.2, 7.71], [1.03, 4.81, 6.45], [7.91, 4.15, 3.78], [9.3, 5.64, 8.43], [3.75, 6.94, 6.86], [9.24, 4.39, 0.73], [10.1, 1.18, 0.12], [7.51, 1.41, 1.85], [10.31, 9.52, 5.58], [7.01, 7.22, 5.84], [2.58, 10.12, 6.56], [2.38, 2.27, 7.67]]}}, "density": {"method": "The volume that VASP's r²SCAN+rVV10 gave after the learned potential's quench.", "known_error": "It was 4% from the measured density (root mean square) in 45 oxide glasses and dense films.", "g_per_cm3": 5.46}, "thermal_conductivity": {"method": "Calculated by the harmonic theory of Allen and Feldman, in r²SCAN+rVV10 without spin, by our plane-wave PAW DFT code. That relaxed the cell's atoms again at its volume, to 0.003 eV/Å, and found its force constants by perturbation theory, at 500 eV and Γ. They were interpolated to 4×4×4 wavevectors, with the long-ranged forces of the Born charges. A mode's diffusivity sums its couplings to the others by the heat flux, and we gave that sum's delta function a Gaussian's standard deviation of 1 meV, which is four spacings of the lower half of the modes. The modes have Bose–Einstein statistics, and the structure is frozen at every temperature. Anharmonicity, the long free paths of sound waves, any electrons' heat and a film's interfaces are left out.", "known_error": "It usually reads low, and it failed its check on films. For about 55 bulk oxide glasses at room temperature, it gave a median 0.8 of the measured value, and 0.65 to 1.1 for eight in ten. About a quarter of those were measured as diffusivities, which we multiplied by our own heat capacities. For 19 oxide and nitride films the median was 0.8 too, but that range was 0.5 to 1.6, and it predicted the changes between one laboratory's films no better than assuming none. In–Zn and In–Ga–Zn oxides read 0.45 to 0.75, and no oxide of Hf or Zr could be checked. Other temperatures are nearly unchecked, and the cold values can be much lower still, as Si₃N₄'s was at 100 K.", "at_300_k_w_per_m_k": 0.648, "along_x_y_and_z_at_300_k_w_per_m_k": [0.678, 0.669, 0.598], "by_temperature_w_per_m_k": {"100 K": 0.389, "150 K": 0.497, "200 K": 0.566, "250 K": 0.614, "300 K": 0.648, "400 K": 0.693, "500 K": 0.719, "600 K": 0.735}}, "dielectric_response": {"method": "Perturbation theory in r²SCAN+rVV10 by our DFT code, on a shifted 2×2×2 mesh, with the ions' part from the harmonic modes at Γ. One soft mode can dominate that part in a cell.", "known_error": "These weren't themselves checked against measurements. In 356 oxide cells both constants were a median 2% above those of a method in VASP, whose static constant erred by about 25% against measured oxides. That one was 1.6 to 1.8 times too high for five of nine films with much La or Zr, and only 0.4 to 0.6 of the four highest measured constants, those of Nb₂O₅, SrTa₂O₆, LaLuO₃ and a bismuth borate.", "electronic_dielectric_constant": 3.57, "static_dielectric_constant": 12.0, "mean_born_charges_e": {"Al": 3.06, "Ge": 3.55, "O": -1.87, "W": 4.86, "Zn": 2.24}}, "run_times": ["r²SCAN+rVV10 relaxation, perturbation theory with a field and Allen–Feldman sums in our DFT code (101 atoms): 634 s on 16 vCPUs (AMD EPYC)."]}